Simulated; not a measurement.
{"formula": "RbBe2P3O10", "space_group": "C2/c", "property": "band gap", "method": {"name": "HSE06, without phonons or spin–orbit coupling, but for the values that name the coupling", "program": "dft"}, "notes": ["HSE06's band edges were sought on its k-mesh, at points where the ground state's bands lie at or near their edges, and where its own levels pointed to a narrower gap. So a place that symmetry doesn't fix is usually taken from those bands, and is only rough.", "Coordinates of k are in the reciprocal axes of the conventional cell."], "structure": {"cell": {"a": 12.213, "b": 8.715, "c": 8.956, "beta": 117.4}, "sites": [["Rb", "4e", 0, 0.2001, 0.25], ["Be", "8f", 0.2438, 0.0438, 0.0623], ["P", "4e", 0, 0.6188, 0.25], ["P", "8f", 0.1828, 0.1849, 0.7467], ["O", "8f", 0.0486, 0.2709, 0.6523], ["O", "8f", 0.106, 0.4727, 0.8763], ["O", "8f", 0.1707, 0.0675, 0.8625], ["O", "8f", 0.1955, 0.115, 0.6018], ["O", "8f", 0.2246, 0.1893, 0.1629]], "relaxed_in": "r²SCAN", "starting_structure": "a measured one from the Crystallography Open Database"}, "values": {"band_gap_eV": 7.6, "gap_type": "indirect", "valence_top_at": "near k = (0.33, 0, 0.33)", "conduction_bottom_at": "Γ", "least_direct_gap_eV": 7.63, "least_direct_gap_at": "Γ", "band_gap_with_spin_orbit_eV": 7.6}, "ground_state": {"method": "r²SCAN", "program": "dft", "energy_above_hull_meV_per_atom": 0, "band_gap_eV": 6.43, "magnetic_order": "none"}, "notes_on_the_results": {"notes": ["Spin–orbit coupling doesn't change the gap in r²SCAN on this structure, and so is taken not to change HSE06's."], "on_the_method": {"known_error": "In our tests on 19 crystals other than halides to which it gave over 6 eV, HSE06 missed the measured gap, mostly an edge of absorption, by 0.65 eV on average, and was usually too narrow."}}, "run_times": {"this_property": ["HSE06 single point with band energies (32 atoms, 16 k-points, bands at 4 k-points): 31 s on 16 vCPUs (AMD EPYC).", "r²SCAN+SOC single point with band energies (32 atoms, 3×3×3 k-mesh, with a search for the band edges over many further k-points): 33 s on 16 vCPUs (AMD EPYC).", "Together these used 17 vCPU-minutes.", "Of these, the runs added for a study of the band edges with spin–orbit coupling (methods run: r²SCAN+SOC) used 8.8 vCPU-minutes.", "A calculation may also rest on runs that weren't added for it."]}}